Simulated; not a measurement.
{"formula": "La2Rh4SnSb3", "space_group": "P-4m2", "property": "plasma frequency and Fermi velocity", "method": {"name": "r²SCAN", "program": "The DFT code and BoltzTraP2 26.3.1", "known_error": "In our tests on 28 metals, its plasma frequencies missed the measured ones by 13% in the median and were mostly too high, most of all in the magnets Fe and FeSn, at 1.7 and 2.6 times the measured."}, "notes": ["BoltzTraP2 interpolated the bands from 616 irreducible k-points. The sums over the Fermi surface are at 300 K, without spin–orbit coupling. The plasma frequency is Drude's, unscreened. All electrons are taken to have one mean free path λ, which isn't calculated. Correlations that make electrons heavier are left out.", "These are the figures of the magnetic order that is given, and can change much with that order.", "The remaining notes are on the crystal's structure and ground state.", "The magnetic orders were compared without spin–orbit coupling, which is strong on Rh, and can change which is lowest."], "caution": "The crystal's structure or ground state is in some doubt; see the notes after the results.", "structure": {"cell": {"a": 4.525, "c": 10.608}, "sites": [["La", "2g", 0, 0.5, 0.2482], ["Rh", "1a", 0, 0, 0], ["Rh", "1b", 0.5, 0.5, 0], ["Rh", "2g", 0, 0.5, 0.6261], ["Sn", "1c", 0.5, 0.5, 0.5], ["Sb", "1d", 0, 0, 0.5], ["Sb", "2g", 0, 0.5, 0.8694]], "relaxed_in": "r²SCAN", "starting_structure": "a calculated one from the Alexandria database"}, "values": {"plasma_frequency_eV": 3.7, "rms_fermi_velocity_1e5_m_per_s": 4.65, "resistivity_times_mean_free_path_1e-16_ohm_m2": 17.5, "lowest_plasma_frequency_eV": 2.45, "highest_plasma_frequency_eV": 4.19, "resistivity_times_mean_free_path_along_best_axis_1e-16_ohm_m2": 13.9, "resistivity_times_mean_free_path_along_worst_axis_1e-16_ohm_m2": 36.6, "spin_polarisation_of_current_percent": 12}, "ground_state": {"method": "r²SCAN", "program": "dft", "energy_above_hull_meV_per_atom": 0, "magnetic_order": "ferromagnetic", "kind_of_order_is_decided_in_this_method": false}, "notes_on_the_results": {"notes": ["The plasma frequency is 4.19 eV in the ab plane and 2.45 along c, with a root mean square of 3.70.", "The resistivity times λ is 13.9 × 10⁻¹⁶ Ω m² in the ab plane and 36.6 along c, with a harmonic mean of 17.5.", "The mean plasma frequency is 2.78 eV for the majority spin and 2.45 eV for the minority spin, which add in squares. In these sums the two spins have 0.29 and 0.23 states per eV and atom, with root-mean-square velocities of 4.68 and 4.61 × 10⁵ m/s. With one relaxation time, the current's spin polarisation is 12%, in favour of the majority spin.", "The remaining notes are on the crystal's structure and ground state.", "The magnetic order is undecided, since the lowest states are too close to rank with confidence. DFT often gives a metal weak moments that the real one lacks, so this one's may not be real."]}, "run_times": {"this_property": ["r²SCAN single point with band energies, 7 runs (10 atoms, 512 k-points, spin-polarised): from 28 s (bands at 42 k-points) to 92 s (bands at 616 k-points) on 16 vCPUs (AMD EPYC), summing to 7.5 min.", "BoltzTraP2, band interpolation and Boltzmann transport, 4 runs (10 atoms, 14 bands): from 5 s (42 irreducible k-points) to 7 s (616 irreducible k-points) on 4 vCPUs, summing to 22 s.", "Together these used 2.0 vCPU-hours."]}}